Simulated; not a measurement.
{"formula": "RbCuGaF6", "space_group": "C2", "property": "lattice thermal conductivity", "of": {"temperature_K": 300}, "method": {"name": "the phonons' Boltzmann equation with three-phonon, four-phonon and isotope scattering but none by spins, and wave-like tunnelling between branches, on forces from r²SCAN", "program": "The DFT code, phono3py 4.13 and FourPhonon 1.3, with our own scripts for the force constants", "known_error": "In our test of r²SCAN near 300 K on 7 crystals with such strongly damped phonons, it was typically a factor of 1.4 from the measured value, and mostly too low. None of those was a metal or a magnet, or held hydrogen."}, "notes": ["The crystal is taken as perfectly ordered, and any mixing of its elements on one kind of site, as in a solid solution, would usually lower the conductivity, and greatly if their masses differ widely.", "The conductivity is a mean over directions, for the perfect lattice as it is at 0 K, whether or not that survives to this temperature.", "The force constants were fitted to the forces in 158 randomly displaced supercells, with Born charges found by perturbation theory with PBEsol+U, on the crystal as relaxed in that, with a U of 7 eV on Cu.", "The forces are those of the ferromagnetic state that was calculated, at 0 K. Heat that the spins carry is left out, and so is their scattering of phonons. That scattering would lower the lattice's part, above all where the spins are disordered. In our test at 300 K, MnF₂, MnO and MnTe, and NiO and Fe₂O₃ with a U, came out at 0.7 to 1.4 times their measured conductivities, but Cr₂O₃ at 3.4 times.", "The strongest bonds set the cubic forces' share, which says little of a loosely held atom.", "The carriers' medians are weighted by the heat that each mode carries, and that of the free path needn't be the product of the other two. These medians follow whichever modes still carry the heat, so more scattering can raise them.", "Branches are counted from the lowest at each wavevector.", "The phonons' mesh has 1,134 wavevectors, and a listed mode's share of the heat is that of all its equivalent wavevectors together. The modes nearest Γ also stand for the longer waves that the mesh misses, so their shares, and those of the lowest frequencies, depend on the mesh. The four-phonon rates are sampled at random, so the lifetime and share of a mode that is scattered mostly that way can be far off.", "Tunnelling between branches is in the conductivity, and is left out of the shares of the heat and of the medians.", "An element's sites are numbered in the order in which the structure lists them.", "The heat capacity and the diffusivity too are the vibrations' alone.", "Wavevectors q are in the reciprocal axes of the conventional cell. After ≡ comes the shortest equivalent one.", "The remaining notes are on the crystal's structure and ground state.", "r²SCAN can choose the wrong magnetic order, or give one to a crystal that really has none."], "caution": "Some of these results are doubtful; see the notes after them.", "structure": {"cell": {"a": 5.408, "b": 8.853, "c": 6.088, "beta": 92.11}, "sites": [["Rb", "2a", 0, 0, 0], ["Cu", "2b", 0, 0.6798, 0.5], ["Ga", "2b", 0, 0.3426, 0.5], ["F", "4c", 0.118, 0.5117, 0.6753], ["F", "4c", 0.1572, 0.2114, 0.6961], ["F", "4c", 0.1973, 0.83, 0.658]], "relaxed_in": "r²SCAN", "starting_structure": "a calculated one from the Alexandria database"}, "values": {"conductivity_W_per_m_K": 1.3, "conductivity_by_axis_W_per_m_K": {"a": 1.5, "b": 1.6, "c": 0.83}, "isotopically_pure_conductivity_W_per_m_K": 1.3, "conductivity_in_100_nm_grains_W_per_m_K": 1.2, "conductivity_by_axis_within_one_100_nm_grain_W_per_m_K": {"a": 1.3, "b": 1.4, "c": 0.71}, "frequency_below_which_heat_is_carried_in_100_nm_grains_cm-1": {"50%": 45, "90%": 189}, "percent_of_heat_by_the_lowest_three_branches_in_100_nm_grains": 75, "lattice_thermal_diffusivity_mm2_per_s": 0.61, "isochoric_heat_capacity_MJ_per_m3_K": 2.19, "heat_carriers": {"median_free_path_nm": 7.8, "median_speed_km_per_s": 1.9, "median_lifetime_ps": 3.9, "percent_of_heat_capacity_that_carries_half_the_heat": 1.3}, "frequency_below_which_heat_is_carried_cm-1": {"50%": 41, "90%": 156}, "percent_of_heat_by_frequency_cm-1": {"0 to 25": 23, "25 to 50": 39, "50 to 75": 18, "75 to 100": 5, "100 to 125": 2, "125 to 150": 2, "150 to 175": 1, "175 to 200": 1, "200 to 225": 2, "225 to 250": 2, "over 250": 4}, "percent_of_heat_by_branch": {"1": 21, "2": 30, "3": 27, "4": 3, "5": 2, "6": 2, "7 to 27": 14}, "modes_that_carry_the_most_heat": [{"branch": 3, "at": "q = (0, 1/7, 0)", "equivalent_wavevectors": 2, "frequency_cm-1": 25, "speed_km_per_s": 4.6, "lifetime_ps": 26, "percent_of_heat": 4.0}, {"branch": 2, "at": "q = (1/9, 0, 0)", "equivalent_wavevectors": 2, "frequency_cm-1": 14, "speed_km_per_s": 2.3, "lifetime_ps": 59, "percent_of_heat": 3.1}, {"branch": 3, "at": "q = (1/9, 1/7, 0)", "equivalent_wavevectors": 4, "frequency_cm-1": 38, "speed_km_per_s": 4.1, "lifetime_ps": 10, "percent_of_heat": 2.7}, {"branch": 3, "at": "q = (1/9, 0, 0)", "equivalent_wavevectors": 2, "frequency_cm-1": 31, "speed_km_per_s": 4.3, "lifetime_ps": 13, "percent_of_heat": 2.5}, {"branch": 3, "at": "q = (0, 0, 1/9)", "equivalent_wavevectors": 2, "frequency_cm-1": 20, "speed_km_per_s": 3.2, "lifetime_ps": 18, "percent_of_heat": 1.7}, {"branch": 2, "at": "q = (0, 1/7, 1/9)", "equivalent_wavevectors": 4, "frequency_cm-1": 17, "speed_km_per_s": 2.1, "lifetime_ps": 25, "percent_of_heat": 1.6}, {"branch": 3, "at": "q = (0, 1/7, 1/9)", "equivalent_wavevectors": 4, "frequency_cm-1": 31, "speed_km_per_s": 4.0, "lifetime_ps": 6.2, "percent_of_heat": 1.4}, {"branch": 3, "at": "q = (1/9, 1/7, −1/9)", "equivalent_wavevectors": 4, "frequency_cm-1": 44, "speed_km_per_s": 4.1, "lifetime_ps": 5.0, "percent_of_heat": 1.1}], "heat_capacity_weighted_anharmonic_linewidth_percent_of_frequency": 6.1, "cubic_forces_at_classical_thermal_displacements_percent_of_harmonic": 21, "four_phonon_percent_of_heat_carrying_phonons_scattering": 16, "tunnelling_percent_of_conductivity": 21}, "ground_state": {"method": "r²SCAN", "program": "dft", "energy_above_hull_meV_per_atom": 33, "magnetic_order": "ferromagnetic", "kind_of_order_is_decided_in_this_method": false}, "notes_on_the_results": {"notes": ["The conductivity would be 16% higher without four-phonon scattering, and unchanged in the relaxation-time approximation.", "Our own correction for the longest sound waves, which phono3py's mesh samples poorly, gives 9% of the conductivity.", "The grains' walls are taken to scatter every phonon. The conductivity in grains includes 0.29 W/(m K) of tunnelling, which was calculated again with the walls' scattering added to the modes' widths. The values by axis within one grain include tunnelling.", "Tunnelling isn't calculated again for the mean values without four-phonon scattering and with one isotope of each element, but is held at 0.29 W/(m K).", "By the fitted force constants, the lowest optical mode at Γ is 74 cm⁻¹, moving the atoms mostly along b, with 72% of its kinetic energy on Rb and 16% on F; and the lowest mode of the waves that double the cell, at q = (1, 0, 1/2) ≡ (0, 1, 1/2), is 18 cm⁻¹, with 52% of its kinetic energy on F (34% on F2 and 14% on F3), 17% on Rb, 17% on Ga and 14% on Cu. Under 40 cm⁻¹ the fit can be off by tens of cm⁻¹, and can hide a weak instability. A mode can be low because its atoms are heavy, so these shares needn't show which atom is held most loosely.", "At 300 K its phonons are strongly damped. Heat then also shifts their frequencies, which is left out, and can change the value by a third or more.", "A separate calculation of its harmonic spectrum, by frozen waves, found no imaginary mode at its own wavevectors.", "The remaining notes are on the crystal's structure and ground state.", "The crystal lies 33 meV per atom above another structure of this formula, one built by analogy with a form of RbCuAlF₆, in space group Pnma.", "The magnetic order is undecided, since the lowest states are too close to rank with confidence.", "Without a U, the gap in r²SCAN of a compound with moments on an open d shell can be several times too narrow."]}, "run_times": {"this_property": ["Drawing of randomly displaced supercells: 1 s on 4 vCPUs (Intel Xeon).", "r²SCAN single point, 160 runs (spin-polarised): from 5 s (27 atoms, 12 k-points) to 43 s (45 atoms, 16 k-points) on 16 vCPUs, summing to 45 min.", "r²SCAN single point, 2 runs (27 atoms, 2×2×2 k-mesh, spin-polarised): 31 to 36 s each on 4 vCPUs (Intel Xeon).", "PBEsol+U single point, 5 runs (9 atoms, spin-polarised): from 8 s (45 k-points, light settings) to 26 s (252 k-points) on 4 vCPUs (Intel Xeon), summing to 79 s.", "PBEsol+U search for the lowest filling of the orbitals, 2 runs (9 atoms, 3×3×3 k-mesh, spin-polarised, light settings): 8 to 26 s each on 4 vCPUs (Intel Xeon).", "PBEsol+U relaxation (9 atoms, 60 k-points, spin-polarised, 6 steps): 36 s on 4 vCPUs (Intel Xeon).", "PBEsol+U single point with band energies (9 atoms, 252 k-points, bands at 136 k-points, spin-polarised): 21 s on 16 vCPUs (Intel Xeon).", "PBEsol+U single point with band energies (9 atoms, 252 k-points, bands at 21 k-points, spin-polarised): 31 s on 4 vCPUs (Intel Xeon).", "PBEsol+U DFPT permittivity and Born charges with their ground state (9 atoms, 60 k-points, further k-points of its own for the field's response, spin-polarised): 29 s on 16 vCPUs (Intel Xeon).", "phono3py and FourPhonon, phonon Boltzmann transport with three-phonon scattering and randomly sampled four-phonon processes, after a fit of force constants to given forces (9 atoms, 1,134 three-phonon q-points): 5.5 min on 16 vCPUs (AMD EPYC).", "Together these used 14 vCPU-hours."]}}